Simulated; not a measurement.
{"formula": "CuGeO3", "space_group": "Pmma", "property": "relaxed structure and ground state", "method": {"name": "r²SCAN+D4", "program": "dft", "in_general": "The crystal is relaxed with density functional theory in a plane-wave PAW code, using r²SCAN+D4, with spin. That is r²SCAN, a meta-GGA functional, with the D4 correction for dispersion forces. DFT starts from a learned potential's guess (PET-MAD or PET-OMat) where that lies near the starting structure, and from the starting structure too where the guess goes far. A few collinear magnetic orders are tried wherever a moment survives, and the relaxation keeps the starting symmetry unless such an order lowers it. All this is at 0 K, for perfectly ordered crystals, without zero-point energy, spin–orbit coupling or a Hubbard U. D4 adds an attraction between pairs of atoms, whose strength goes by their elements, their numbers of neighbours and their estimated charges, and a term for triples. For many elements the pairs' strength can change abruptly with the number of neighbours, which put steps of up to 40 meV per atom in the energies of their measured crystals as we scaled the cells. Such steps turned up with Be, Na, Mg, K, Ca, Cr, Mn, Fe, Co, Ni, Rb, Sr, Tc, Ru, Pd, In, Sn, Cs, Ba, Eu, Re, Os, Tl and Pb, though seldom with some of them. Smaller ones, of up to about 7 meV per atom, also turned up with some of the other elements, most often Mo and W."}, "structure": {"cell": {"a": 8.315, "b": 2.946, "c": 4.819}, "sites": [["Cu", "2a", 0, 0, 0], ["Ge", "2f", 0.25, 0.5, 0.4301], ["O", "2e", 0.25, 0, 0.6363], ["O", "4j", 0.0791, 0.5, 0.2197]], "relaxed_in": "r²SCAN+D4", "starting_structure": "a measured one from the Crystallography Open Database", "before_relaxation": {"space_group": "Pmma", "cell": {"a": 8.47, "b": 2.941, "c": 4.81}, "sites": [["Cu", "2a", 0, 0, 0], ["Ge", "2f", 0.25, 0.5, 0.4257], ["O", "2e", 0.25, 0, 0.63], ["O", "4j", 0.0838, 0.5, 0.2187]]}}, "values": {"volume_Å3_per_atom": 11.8, "density_g_per_cm3": 5.18, "formation_energy_eV_per_atom": -1.391, "band_gap_eV": 1.69, "least_direct_gap_eV": 1.97, "magnetic_order": "antiferromagnetic", "net_spin_moment_μB_per_formula_unit": 0.0, "largest_atomic_spin_moment_μB": 0.69}, "measured": ["Measured at an unlisted temperature: a = 8.470 Å, b = 2.941 Å and c = 4.810 Å (Monatshefte für Chemie 98, 1352, 1967; COD 1539510). The relaxed volume is 1.5% smaller. In the measured cell, the relaxed fractional coordinates put every atom within 0.04 Å of its measured place."], "notes_on_the_results": {"notes": ["Relaxed CuGeO₃: space group Pmma, 10 atoms in the primitive cell, 11.80 Å³ per atom, 5.18 g/cm³", "Neighbours: Cu has 6 O (4 at 1.93 and 2 at 2.72 Å) [CuO₄ square, angles 80 to 100°]. Ge has 4 O (2 at 1.75 and 2 at 1.78 Å) [GeO₄ tetrahedron]. O1 has 2 Ge at 1.78 Å (112° apart) and 2 Cu at 2.72 Å. O2 has 1 Ge at 1.75 Å and 2 Cu at 1.93 Å. The shortest Cu–Cu distance is 2.95 Å, Ge–Ge 2.95 Å and Cu–Ge 3.28 Å.", "The strongest bonds, judged by their lengths, form layers, and the shortest contact between those is Cu–O at 2.72 Å. The longer bonds between the layers would make it count as three-dimensional if all were about 0.1 Å shorter, so calling it layered says little about how firmly the layers hold.", "Formation energy: −1.391 eV per atom, from fcc Cu (space group Fm-3m), Ge (space group Fd-3m) and O₂ molecules.", "Magnetism: antiferromagnetic, with no net moment. Spins are opposed in all of the Cu–Cu pairs at 2.95 Å and in all at 4.16 Å. The spins form alternating (210) layers, 2.4 Å apart. The moments within atomic spheres, whose radii are about 0.4 of each atom's shortest bond and so grow with it, are Cu ±0.69 μB.", "This is the lowest state found from 14 collinear starts. On the structure relaxed from parallel spins, rougher runs with fewer k-points give the states these energies in meV per Cu, by the share of Cu–Cu pairs that are opposed: this order (all at 2.94 Å, all at 4.13 Å and none at 4.84 Å), −23; all at 2.94 Å, all at 4.13 Å and all at 4.84 Å, −22; all at 2.94 Å, half at 4.13 Å and all at 4.84 Å, −22; all at 2.94 Å, half at 4.13 Å and none at 4.84 Å, −21; parallel, 0. With each relaxed and with the full k-points, this state lies 25 meV per Cu below parallel spins. The list leaves out further states, from −21 up.", "Band gap (r²SCAN+D4): 1.69 eV, indirect. The least direct gap is 1.97 eV. That is in the zone of the magnetic cell, which is twice as large as the crystal's primitive cell and folds its bands."]}, "run_times": {"this_calculation": ["r²SCAN+D4 single point, 17 runs: from 7 s (10 atoms, 64 k-points, spin-polarised, light settings) to 33 s (20 atoms, 30 k-points, spin-polarised, light settings) on 4 vCPUs, summing to 6.2 min.", "r²SCAN+D4 relaxation, 4 runs (spin-polarised): from 12 s (10 atoms, 324 k-points, 2 steps) to 81 s (10 atoms, 150 k-points, 12 steps) on 16 vCPUs, summing to 3.1 min.", "r²SCAN+D4 single point with band energies, 3 runs (20 atoms, 180 k-points, spin-polarised): from 21 s (bands at 69 k-points) to 32 s (bands at 28 k-points) on 16 vCPUs, summing to 74 s.", "Together these used 95 vCPU-minutes."]}}